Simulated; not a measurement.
{"formula": "NpBr3Cl", "space_group": "Pmma", "property": "relaxed structure and formation energy", "method": {"name": "r²SCAN+rVV10", "program": "dft", "known_error": "On compounds of Pa to Cm in our tests, with or without rVV10, it missed over 50 measured formation enthalpies by 0.07 to 0.08 eV per atom and 147 volumes by 2.2% on average."}, "notes": ["A learned potential took the relaxation's first steps, and DFT finished it. No distortion of lower symmetry was looked for, except any that an order of spins or orbitals brings, so the crystal may be unstable against one.", "The values with spin–orbit coupling rest on a further run, with no atom moved and the spins started along c. All the others leave it out. With Pa to Cm we haven't tested the coupling's effect on the formation energy against measurement, and it can differ much between functionals and between programs.", "The hull is built from a list of measured and predicted phases of these elements, in the same method. Most of those were relaxed by a learned potential and then loosely by DFT, which in a few left the potential's cell as it was.", "In our tests the cohesive energies of Th to Cm missed by up to 1 eV per atom.", "A label such as Br1 counts that element's sites, in the structure's order.", "The formation energy is relative to α-Np, solid Br₂ and Cl₂ molecules.", "Our list of phases has no other structure of this formula, so none was compared.", "A partly filled 5f shell has several states in r²SCAN, and a calculation can end in one that is up to 0.1 eV per atom above the lowest, with another gap and another ranking of the magnetic orders.", "The moments on neptunium are the spins alone, without the orbital moment, which opposes the spin and is usually as large or larger. The real moments on neptunium, and their order, may be quite different, or they may vanish.", "Neptunium has no stable isotope, so this crystal is radioactive.", "Its gap is called direct or indirect in the zone of the magnetic cell, which is twice as large as the crystal's primitive cell and folds its bands. r²SCAN puts the filled 5f levels of neptunium too high and the empty ones too low, so the real gap may be much wider than r²SCAN's, as it was by 1.5 to 2 eV in our tests of three dioxides.", "With spin–orbit coupling a gap in r²SCAN+rVV10 is usually too narrow, so it needn't be nearer the real one than the gap without.", "r²SCAN+rVV10 can choose the wrong magnetic order, or give one to a crystal that really has none."], "caution": "Some of these results are doubtful; see the notes after them.", "values": {"formation_energy_eV_per_atom": -1.725, "energy_above_hull_meV_per_atom": 21, "cohesive_energy_eV_per_atom": 3.86, "band_gap_eV": 1.34, "gap_is_direct": false, "least_direct_gap_eV": 1.43, "density_g_per_cm3": 5.13, "volume_Å3_per_atom": 33.14, "magnetic_order": "antiferromagnetic", "kind_of_order_is_decided_in_this_method": false, "net_moment_μB_per_formula_unit": 0.0, "formation_energy_with_spin_orbit_eV_per_atom": -1.716, "band_gap_with_spin_orbit_eV": 1.22, "dimensions_of_bonding": 1, "is_polar": false, "nearest_neighbours_Å": {"Np–Cl": 2.5, "Np–Br": 2.66}, "neighbours": {"Np": "1 Cl at 2.50 Å and 5 Br (1 at 2.66 and 4 at 2.85 Å) [NpClBr₅ octahedron, angles 83 to 97°]", "Br1": "1 Np at 2.66 Å", "Br2": "2 Np at 2.85 Å (97° apart)", "Cl": "1 Np at 2.50 Å"}, "lowest_mixture_of_other_formulas": [{"formula": "NpBr4", "space_group": "I4_1/a", "share_of_atoms": 0.75, "formation_energy_eV_per_atom": -1.599, "structure_is_by_analogy": true}, {"formula": "NpCl4", "space_group": "I4_1/a", "share_of_atoms": 0.25, "formation_energy_eV_per_atom": -2.186, "structure_is_by_analogy": true}], "energy_above_that_mixture_meV_per_atom": 21}, "structure": {"cell": {"a": 8.767, "b": 4.258, "c": 8.879}, "sites": [["Np", "2e", 0.25, 0, 0.2394], ["Br", "2e", 0.25, 0, 0.5388], ["Br", "4j", 0.0347, 0.5, 0.2383], ["Cl", "2e", 0.25, 0, 0.9583]], "relaxed_in": "r²SCAN+rVV10", "before_relaxation": {"source": "a calculated one from the Alexandria database", "space_group": "Pmma", "cell": {"a": 10.151, "b": 4.251, "c": 9.317}, "sites": [["Np", "2e", 0.25, 0, 0.2373], ["Br", "2e", 0.25, 0, 0.5229], ["Br", "4j", 0.0618, 0.5, 0.2374], ["Cl", "2e", 0.25, 0, 0.97]]}}, "notes_on_the_results": {"notes": ["Through its 5 Br and 1 Cl, Np shares edges with 2 Np.", "The strongest bonds, judged by their lengths, form chains, and the shortest contact between those is Br–Cl at 3.72 Å.", "The NpCl₄ in the mixture lies 5 meV per atom below a measured form, which is in space group I4_1/amd (COD 4031207).", "Its orders lie further apart than couplings of spins could put them, mostly by their fillings of the 5f orbitals, so the order is in doubt."]}, "run_times": {"relaxation_and_ground_state": ["The learned potential PET-OMat, first guess at the structure, which DFT may not use (10 atoms): 13 s on 4 vCPUs (AMD EPYC).", "r²SCAN+rVV10 single point, 13 runs: from 44 s (10 atoms, 32 k-points, light settings) to 3.8 min (20 atoms, 16 k-points, spin-polarised, light settings) on 4 vCPUs (Intel Xeon), summing to 29 min.", "r²SCAN+rVV10 single point, 8 runs (spin-polarised): from 16 s (20 atoms, 3×3×3 k-mesh, light settings) to 2.7 min (20 atoms, 16 k-points, light settings) on 16 vCPUs, summing to 7.7 min.", "r²SCAN+rVV10 relaxation, 5 runs (spin-polarised): from 52 s (10 atoms, 108 k-points, 2 steps) to 5.8 min (20 atoms, 16 k-points, 12 steps) on 16 vCPUs, summing to 13 min.", "r²SCAN+rVV10 single point with band energies, 3 runs (20 atoms, spin-polarised): from 2.1 min (12 k-points, bands at 11 k-points) to 6.0 min (81 k-points, bands at 26 k-points) on 16 vCPUs (Intel Xeon), summing to 12 min.", "r²SCAN+rVV10+SOC single point with band energies, 2 runs (20 atoms, 12 k-points): 13 min (bands at 11 k-points) and 18 min (with a search for the band edges over many further k-points) on 16 vCPUs.", "Together these used 19 vCPU-hours."]}}